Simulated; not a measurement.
{"series": "Guests put into the same voids of amorphous Ti₃₈B₂₅N₃₇, in which only the guest changes", "guest": "Ru", "host": "amorphous Ti₃₈B₂₅N₃₇", "what": "One extra Ru atom, put in turn into each cell's roomiest void and the roomiest that lies 4.5 Å or more from that, and the lowest way that was found out of the place in which it comes to rest. That can be the site of a host atom, which it has pushed away. These are single hops, often uphill or with neighbours moving too, and not a path across the film.", "method": "Plane-wave PAW DFT in our DFT code, in neutral cells at the host's own lattice, with a Gaussian smearing of 0.1 eV and no vibrational terms. r²SCAN relaxed the atoms to about 0.025 eV/Å, and ran climbing-image elastic bands to 0.06, at the one k-point (¼, ¼, ¼) and without the program's default test that a top has only one unstable direction. Its energies are single points with a search for lower electronic states, on a shifted 2×2×2 mesh, with a smooth cutoff centred on 510 eV, and are extrapolated to no smearing. PBEsol and RPBE have the same structures, scaled to the host's volume in that functional, with no relaxation or search of their own, so a very low barrier can come out negative. They start from r²SCAN's state, or for a foreign guest from V to Ni afresh, with a moment on it.", "search": "The learned potential PET-MAD-S 1.6 let the guest fall, up to six times, to any lower state that it found within 2 Å or behind a barrier under 0.3 eV. It then pulled it in up to 16 directions until it rested in a well 2 Å or more away, and relaxed up to six of those paths. r²SCAN ran up to four of the lowest. From r²SCAN's start, another learned potential then made bands to up to 32 points around the guest, and r²SCAN ran up to three of the lowest. Where r²SCAN met a lower start, both searches proposed again from there, for up to six rounds in all. r²SCAN's lowest band from the last start that moves the guest 1.8 Å or more is given, with any that ends in a well preferred. In 4 of the voids a like guest's result pointed to a much lower path or site, so its path, or its whole structure with this guest in its place, was tried too, with more rounds from any lower start. ", "definitions": "The solution energy is the cell's with the guest, less the host's and that of an atom of the guest's element. Where the host relaxed to a lower state once the guest was taken out, that state is the reference (host_settled_by_eV). The barrier is the path's top over its start, and the top over the element is the sum of those two. Any settling of the glass along the path counts in its top and end. An element's reference is its crystal, relaxed in each functional: hexagonal close-packed Ru. A rate is (kT/h) exp(−barrier/kT), with that prefactor assumed, for a guest that is already at the start. It ignores the hop back, and so is no rate of diffusion. Neighbours lie within 0.45 Å of the sum of the two covalent radii. Charges and volumes are Bader's, and are null where the program warned of unstable basins at or beside the guest, and for Be, whose charges proved erratic. Moments are Hirshfeld's, and in a host that is otherwise no magnet a small one on the cell alone may be an artefact. atoms_near lists those within 3.6 Å of the guest, by their x, y and z from it in Å. band is at the one k-point, and gives each image's distance of the guest from its start in Å, and its energy in eV. Of the other bands, an unfinished one was usually stopped as too high, so its top is no saddle, and one to no well ends under 0.05 eV below its top. band's_warnings are the program's own codes. estimated_change_at_a_relaxed_volume_eV comes from the pressures and the bulk modulus, and isn't included in any value.", "lab_check": "This missed its check. It rests on three loose measurements of Cu's activation energy, with a mark of 25% on average. The last probably includes the energy of solution, and our mean top over the element is 58% under it. We found no value that we could use for amorphous Ta–N, Ta–Si–N, Ti–Si–N, W–N or a carbide. In 32 scored cases in metallic glasses the same barrier was on average 53% off, and too low in all. So these single hops' barriers and rates shouldn't be taken for those of long-range diffusion. No solution energy was checked.", "known_errors": "Sites differ, so in nitrides and carbides a case's mean solution energy has a standard error of about 0.24 eV (34% of its typical size), and its mean barrier one of 0.23 eV (18%). In other hosts those are 0.16 eV (26%) and 0.18 eV (16%). A missed path leaves a barrier too high, and a missed site leaves a solution energy too high and usually its barrier too low. A settling of the glass that no run exposed counts as binding, and leaves a solution energy too low. The later rounds of the search lowered the first round's top by over 0.1 eV in 161 of 791 voids. In 5% of hops the motion across the top is chiefly the host's, so the barrier of the guest's own step may differ. In 15 cases, a search twice as hard from another seed moved 90 solution energies by a mean of 0.24 eV (31% of their mean size): 22 down and 14 up by over 0.1 eV, and at worst by 2.0. It moved 88 barriers by a mean of 0.29 eV (22% of their mean size): 22 down and 24 up by over 0.1 eV, and at worst by 2.5. It moved those 15 cases' mean barriers by a mean of 0.16 eV (12% of their mean size). Going from the one k-point to the mesh moved 1309 barriers of voids and vacancies by a mean of 0.05 eV (5% of their mean size), and a 3×3×3 mesh then moved 16 voids' barriers by a mean of 0.02 eV (1% of their mean size). VASP's r²SCAN, on the same structures, differed from 23 barriers by a mean of 0.005 eV (0.5% of their mean size). The test of a top's order left 13 voids' barriers unchanged, 12 of them in metallic glasses. Three more, in trial cells of nitrides, gave no comparison, as the repeat found a lower start. No larger cell was tried.", "the_host": {"cells": "3 periodic cells with no surface, chosen from four or five for a low energy and no strong Bragg peak, though so small a cell can be partly ordered or demixed. Learned potentials quenched them from the melt (NEP89, under 1 GPa, at about 7 and 8 K/ps; PET-MAD-S 1.6 at about 300 K/ps), with springs to keep hot anions from pairing. The learned PET-MAD-S 1.6 annealed each briefly and kept whichever of 400 or more local disturbances, swaps of unlike atoms among them, lowered it, and r²SCAN relaxed it to about zero stress. Such a glass can still settle further, and a deposited film can be more porous, less pure or crystalline.", "atoms_in_a_cell": {"B": 30, "N": 45, "Ti": 45}, "in_r²SCAN_without_spin": {"density_g_cm3": 4.27, "one_cell's_rough_bulk_modulus_GPa": 180, "states_at_the_Fermi_level_per_eV_and_atom": 0.31, "mean_Bader_charges_e": {"B": 0.27, "N": -1.88, "Ti": 1.7}}}, "over_the_voids": {"solution_energy_eV": {"count": 6, "r²SCAN's_range": [-0.72, 0.85], "r²SCAN's_standard_error": 0.23, "methods'_agreement_beyond_0.05_eV": {"on_each_member's_sign": {"agree": 4, "disagree": 0, "too_close_to_tell": 2}, "on_each_pair's_order": {"agree": 13, "disagree": 1, "too_close_to_tell": 1}}}, "barrier_eV": {"count": 6, "r²SCAN's_range": [0.56], "r²SCAN's_standard_error": 0.31, "methods'_agreement_beyond_0.05_eV": {"on_each_member's_sign": {"agree": 6, "disagree": 0}, "on_each_pair's_order": {"agree": 14, "disagree": 0, "too_close_to_tell": 1}}}, "top_over_the_element_eV": {"count": 6, "r²SCAN's_range": [1.17, 2.08], "r²SCAN's_standard_error": 0.16, "methods'_agreement_beyond_0.05_eV": {"on_each_member's_sign": {"agree": 6, "disagree": 0}, "on_each_pair's_order": {"agree": 12, "disagree": 3}}}}, "voids": [{"cell": 1, "solution_energy_eV": {"r²SCAN": 0.85, "PBEsol": 0.42, "RPBE": 0.99}, "barrier_eV": {"r²SCAN": 0.56, "PBEsol": 0.67, "RPBE": 0.37}, "top_over_the_element_eV": {"r²SCAN": 1.41, "PBEsol": 1.09, "RPBE": 1.36}, "end_over_start_eV": {"r²SCAN": -0.44, "PBEsol": 0.04, "RPBE": -0.52}, "log10_of_the_hop's_rate_per_s": {"100 °C": {"r²SCAN": 5.4, "PBEsol": 3.9, "RPBE": 7.9, "spread": 4.0}, "400 °C": {"r²SCAN": 9.0, "PBEsol": 8.1, "RPBE": 10.4, "spread": 2.3}}, "in_r²SCAN": {"start's_distance_from_the_void_Å": 1.0, "at_the_start": {"neighbours": {"B": {"count": 2, "shortest_Å": 2.22, "mean_Å": 2.34}, "N": {"count": 4, "shortest_Å": 2.08, "mean_Å": 2.15}, "Ti": {"count": 8, "shortest_Å": 2.5, "mean_Å": 2.96}}, "charge_e": 0.3, "volume_Å³": 16.0, "moment_μB": 0.0}, "host_atoms_displaced_over_1_Å_at_the_start": {}, "rise_in_the_cell's_pressure_on_insertion_GPa": 0.29, "estimated_change_at_a_relaxed_volume_eV": {"solution_energy": 0.0, "barrier": -0.04}, "at_the_top": {"neighbours": {"B": {"count": 3, "shortest_Å": 2.07, "mean_Å": 2.26}, "N": {"count": 2, "shortest_Å": 2.07, "mean_Å": 2.13}, "Ti": {"count": 5, "shortest_Å": 2.39, "mean_Å": 2.65}}, "charge_e": -0.26, "volume_Å³": 16.8, "moment_μB": 0.0}, "moving_most_across_the_top": "the guest", "at_the_end": {"neighbours": {"B": {"count": 3, "shortest_Å": 2.1, "mean_Å": 2.17}, "N": {"count": 2, "shortest_Å": 2.09, "mean_Å": 2.13}, "Ti": {"count": 8, "shortest_Å": 2.49, "mean_Å": 2.92}}, "charge_e": -0.49, "volume_Å³": 17.6, "moment_μB": 0.0, "cell's_moment_μB": 0.4}, "jump_Å": 2.61, "neighbours_left_behind": 9, "other_atoms_that_moved_over_1_Å": [], "band": [[0.0, 0.0], [0.6, 0.32], [1.1, 0.57], [1.6, 0.28], [2.1, 0.23], [2.6, -0.46], [2.6, -0.42]], "band's_warnings": ["neb_end_point"], "other_bands'_tops_eV": ["0.57", "0.57", "1.84 (unfinished)"], "moved_with_spin": false, "rise_in_the_cell's_pressure_from_start_to_top_GPa": 1.1}}, {"cell": 1, "solution_energy_eV": {"r²SCAN": -0.16, "PBEsol": -0.36, "RPBE": 0.0}, "barrier_eV": {"r²SCAN": 1.33, "PBEsol": 0.8, "RPBE": 1.11}, "top_over_the_element_eV": {"r²SCAN": 1.17, "PBEsol": 0.43, "RPBE": 1.1}, "end_over_start_eV": {"r²SCAN": -0.06, "PBEsol": -0.71, "RPBE": -0.26}, "log10_of_the_hop's_rate_per_s": {"100 °C": {"r²SCAN": -5.1, "PBEsol": 2.1, "RPBE": -2.0, "spread": 7.2}, "400 °C": {"r²SCAN": 3.2, "PBEsol": 7.2, "RPBE": 4.9, "spread": 4.0}}, "in_r²SCAN": {"start's_distance_from_the_void_Å": 0.5, "at_the_start": {"neighbours": {"B": {"count": 3, "shortest_Å": 2.17, "mean_Å": 2.25}, "N": {"count": 2, "shortest_Å": 2.05, "mean_Å": 2.28}, "Ti": {"count": 8, "shortest_Å": 2.65, "mean_Å": 2.92}}, "charge_e": -0.26, "volume_Å³": 17.9, "moment_μB": 0.0}, "host_atoms_displaced_over_1_Å_at_the_start": {}, "rise_in_the_cell's_pressure_on_insertion_GPa": 0.45, "estimated_change_at_a_relaxed_volume_eV": {"solution_energy": -0.01, "barrier": 0.0}, "at_the_top": {"neighbours": {"B": {"count": 2, "shortest_Å": 2.13, "mean_Å": 2.2}, "N": {"count": 1, "shortest_Å": 2.08, "mean_Å": 2.08}, "Ti": {"count": 6, "shortest_Å": 2.55, "mean_Å": 2.91}}, "charge_e": -0.51, "volume_Å³": 21.0, "moment_μB": 0.0}, "moving_most_across_the_top": "the guest", "at_the_end": {"neighbours": {"B": {"count": 2, "shortest_Å": 2.31, "mean_Å": 2.33}, "N": {"count": 2, "shortest_Å": 2.12, "mean_Å": 2.12}, "Ti": {"count": 7, "shortest_Å": 2.42, "mean_Å": 2.83}}, "charge_e": -0.39, "volume_Å³": 19.1, "moment_μB": 0.0}, "jump_Å": 2.62, "neighbours_left_behind": 8, "other_atoms_that_moved_over_1_Å": ["N 1.4", "B 1.1", "N 1.1", "N 1.1", "Ti 1.1", "N 1.0"], "band": [[0.0, 0.0], [0.1, 0.4], [0.1, 0.7], [0.1, 0.6], [0.0, 0.69], [0.1, 0.31], [0.0, 0.41], [0.9, 1.16], [2.0], [2.6, 0.59], [2.6, -0.02]], "other_bands'_tops_eV": ["1.91", "1.91", "1.91", "2.34 (unfinished)", "2.54 (unfinished)"], "moved_with_spin": false, "rise_in_the_cell's_pressure_from_start_to_top_GPa": -1.03}}, {"cell": 2, "barrier_eV": {"PBEsol": 1.54, "RPBE": 1.43}, "end_over_start_eV": {"PBEsol": 1.17, "RPBE": 1.22}, "log10_of_the_hop's_rate_per_s": {"100 °C": {"r²SCAN": -8.4, "PBEsol": -8.0, "RPBE": -6.4, "spread": 2.0}, "400 °C": {"r²SCAN": 1.4, "PBEsol": 1.6, "RPBE": 2.4, "spread": 1.0}}, "in_r²SCAN": {"start's_distance_from_the_void_Å": 0.6, "at_the_start": {"neighbours": {"B": {"count": 2, "shortest_Å": 2.14, "mean_Å": 2.36}, "N": {"count": 1, "shortest_Å": 2.07, "mean_Å": 2.07}, "Ti": {"count": 8, "shortest_Å": 2.49, "mean_Å": 2.85}}, "charge_e": -0.87, "volume_Å³": 19.9, "moment_μB": 0.0}, "host_atoms_displaced_over_1_Å_at_the_start": {"N": 2}, "rise_in_the_cell's_pressure_on_insertion_GPa": -0.14, "estimated_change_at_a_relaxed_volume_eV": {"solution_energy": 0.0, "barrier": 0.0}, "at_the_top": {"neighbours": {"B": {"count": 1, "shortest_Å": 2.29, "mean_Å": 2.29}, "N": {"count": 1, "shortest_Å": 2.27, "mean_Å": 2.27}, "Ti": {"count": 7, "shortest_Å": 2.37, "mean_Å": 2.64}}, "charge_e": -0.87, "volume_Å³": 19.5, "moment_μB": 0.0}, "moving_most_across_the_top": "the guest", "at_the_end": {"neighbours": {"B": {"count": 1, "shortest_Å": 2.22, "mean_Å": 2.22}, "N": {"count": 2, "shortest_Å": 2.14, "mean_Å": 2.3}, "Ti": {"count": 8, "shortest_Å": 2.42, "mean_Å": 2.72}}, "charge_e": -0.83, "volume_Å³": 19.1, "moment_μB": 0.0}, "jump_Å": 2.14, "neighbours_left_behind": 6, "other_atoms_that_moved_over_1_Å": [], "band": [[0.0, 0.0], [0.1, 0.08], [0.2, 0.1], [0.6, 0.75], [1.0, 1.34], [1.5, 1.54], [1.7, 1.51], [2.0, 1.34], [2.1, 1.27]], "other_bands'_tops_eV": ["1.54", "1.54", "2.31 (unfinished)", "3.23 (unfinished)"], "moved_with_spin": false, "rise_in_the_cell's_pressure_from_start_to_top_GPa": 0.43}}, {"cell": 2, "solution_energy_eV": {"r²SCAN": -0.02, "PBEsol": -0.17, "RPBE": -0.01}, "barrier_eV": {"r²SCAN": 2.1, "PBEsol": 2.1, "RPBE": 1.94}, "top_over_the_element_eV": {"r²SCAN": 2.08, "PBEsol": 1.93, "RPBE": 1.94}, "end_over_start_eV": {"r²SCAN": 0.6, "PBEsol": 0.56, "RPBE": 0.64}, "log10_of_the_hop's_rate_per_s": {"100 °C": {"r²SCAN": -15.5, "PBEsol": -15.4, "RPBE": -13.4, "spread": 2.1}, "400 °C": {"r²SCAN": -2.6, "PBEsol": -2.6, "RPBE": -1.4, "spread": 1.2}}, "in_r²SCAN": {"start's_distance_from_the_void_Å": 2.0, "at_the_start": {"neighbours": {"B": {"count": 4, "shortest_Å": 2.09, "mean_Å": 2.21}, "N": {"count": 2, "shortest_Å": 2.17, "mean_Å": 2.2}, "Ti": {"count": 4, "shortest_Å": 2.44, "mean_Å": 2.63}}, "charge_e": -0.09, "volume_Å³": 16.4, "moment_μB": 0.0}, "host_atoms_displaced_over_1_Å_at_the_start": {"B": 2}, "rise_in_the_cell's_pressure_on_insertion_GPa": 2.38, "estimated_change_at_a_relaxed_volume_eV": {"solution_energy": -0.12, "barrier": -0.05}, "at_the_top": {"neighbours": {"B": {"count": 3, "shortest_Å": 1.93, "mean_Å": 2.07}, "N": {"count": 2, "shortest_Å": 2.2, "mean_Å": 2.2}, "Ti": {"count": 5, "shortest_Å": 2.35, "mean_Å": 2.89}}, "charge_e": -0.27, "volume_Å³": 16.9, "moment_μB": 0.0}, "moving_most_across_the_top": "the guest", "at_the_end": {"neighbours": {"B": {"count": 4, "shortest_Å": 2.06, "mean_Å": 2.25}, "N": {"count": 1, "shortest_Å": 2.05, "mean_Å": 2.05}, "Ti": {"count": 8, "shortest_Å": 2.43, "mean_Å": 2.99}}, "charge_e": -0.66, "volume_Å³": 18.3, "moment_μB": 0.0}, "jump_Å": 2.27, "neighbours_left_behind": 5, "other_atoms_that_moved_over_1_Å": ["B 2.0"], "band": [[0.0, 0.0], [0.2, 0.86], [0.4, 1.5], [0.7, 1.46], [1.2, 2.12], [1.6, 1.76], [2.0, 1.24], [2.2, 0.49], [2.2, 0.04], [2.2, 0.22], [2.3, 0.49]], "band's_warnings": ["neb_end_point"], "other_bands'_tops_eV": ["2.22", "2.23", "2.26 (unfinished)", "2.47 (unfinished)", "3.38 (unfinished)", "3.68 (unfinished)"], "moved_with_spin": false, "rise_in_the_cell's_pressure_from_start_to_top_GPa": 0.45}}, {"cell": 3, "solution_energy_eV": {"r²SCAN": -0.72, "PBEsol": -0.94, "RPBE": -0.61}, "end_over_start_eV": {"PBEsol": 2.25, "RPBE": 2.12}, "log10_of_the_hop's_rate_per_s": {"100 °C": {"r²SCAN": -24.9, "PBEsol": -25.1, "RPBE": -24.2, "spread": 0.9}, "400 °C": {"r²SCAN": -7.8, "PBEsol": -7.9, "RPBE": -7.4, "spread": 0.5}}, "in_r²SCAN": {"start's_distance_from_the_void_Å": 0.2, "at_the_start": {"neighbours": {"B": {"count": 4, "shortest_Å": 2.08, "mean_Å": 2.23}, "N": {"count": 3, "shortest_Å": 2.11, "mean_Å": 2.14}, "Ti": {"count": 7, "shortest_Å": 2.73, "mean_Å": 2.85}}, "charge_e": 0.17, "volume_Å³": 13.7, "moment_μB": 0.0, "cell's_moment_μB": 0.6}, "host_atoms_displaced_over_1_Å_at_the_start": {"N": 2}, "rise_in_the_cell's_pressure_on_insertion_GPa": 1.09, "estimated_change_at_a_relaxed_volume_eV": {"solution_energy": -0.03, "barrier": -0.01}, "at_the_top": {"neighbours": {"B": {"count": 2, "shortest_Å": 2.1, "mean_Å": 2.16}, "N": {"count": 4, "shortest_Å": 2.11, "mean_Å": 2.26}, "Ti": {"count": 6, "shortest_Å": 2.47, "mean_Å": 2.87}}, "charge_e": 0.23, "volume_Å³": 14.8, "moment_μB": 0.0, "cell's_moment_μB": 0.5}, "moving_most_across_the_top": "the guest", "at_the_end": {"neighbours": {"B": {"count": 3, "shortest_Å": 2.21, "mean_Å": 2.38}, "N": {"count": 2, "shortest_Å": 1.95, "mean_Å": 2.01}, "Ti": {"count": 6, "shortest_Å": 2.5, "mean_Å": 2.76}}, "charge_e": -0.17, "volume_Å³": 16.3, "moment_μB": 0.0, "cell's_moment_μB": 0.9}, "jump_Å": 2.2, "neighbours_left_behind": 8, "other_atoms_that_moved_over_1_Å": ["B 2.5", "N 1.0"], "band": [[0.0, 0.0], [0.1, 0.26], [0.2, 1.04], [0.8, 2.26], [1.0, 2.35], [1.2, 2.58], [1.5, 2.84], [1.8, 2.57], [2.0, 2.58], [2.1, 2.39], [2.2, 2.09]], "other_bands'_tops_eV": ["3.18 (unfinished)", "3.43 (unfinished)", "3.71 (unfinished)", "4.18 (unfinished)", "4.18 (unfinished)", "4.19 (unfinished)"], "moved_with_spin": false, "rise_in_the_cell's_pressure_from_start_to_top_GPa": 0.15}}, {"cell": 3, "took_the_site_of_a_host_atom": "B", "solution_energy_eV": {"r²SCAN": 0.4, "PBEsol": 0.16, "RPBE": 0.59}, "barrier_eV": {"r²SCAN": 1.36, "PBEsol": 1.44, "RPBE": 1.24}, "top_over_the_element_eV": {"r²SCAN": 1.77, "PBEsol": 1.6, "RPBE": 1.83}, "end_over_start_eV": {"r²SCAN": 0.66, "PBEsol": 0.75, "RPBE": 0.61}, "log10_of_the_hop's_rate_per_s": {"100 °C": {"r²SCAN": -5.5, "PBEsol": -6.5, "RPBE": -3.8, "spread": 2.7}, "400 °C": {"r²SCAN": 3.0, "PBEsol": 2.4, "RPBE": 3.9, "spread": 1.5}}, "host_settled_by_eV": {"r²SCAN": 0.3}, "in_r²SCAN": {"start's_distance_from_the_void_Å": 2.3, "at_the_start": {"neighbours": {"B": {"count": 4, "shortest_Å": 2.08, "mean_Å": 2.22}, "N": {"count": 2, "shortest_Å": 2.03, "mean_Å": 2.15}, "Ti": {"count": 5, "shortest_Å": 2.47, "mean_Å": 2.83}}, "charge_e": -0.24, "volume_Å³": 16.5, "moment_μB": 0.0}, "host_atoms_displaced_over_1_Å_at_the_start": {"B": 1, "N": 3, "Ti": 1}, "rise_in_the_cell's_pressure_on_insertion_GPa": 1.02, "estimated_change_at_a_relaxed_volume_eV": {"solution_energy": 0.01, "barrier": -0.02}, "at_the_top": {"neighbours": {"B": {"count": 3, "shortest_Å": 2.0, "mean_Å": 2.11}, "N": {"count": 2, "shortest_Å": 2.13, "mean_Å": 2.33}, "Ti": {"count": 5, "shortest_Å": 2.43, "mean_Å": 2.84}}, "charge_e": -0.33, "volume_Å³": 17.3, "moment_μB": 0.0}, "moving_most_across_the_top": "the guest", "at_the_end": {"neighbours": {"B": {"count": 4, "shortest_Å": 2.16, "mean_Å": 2.31}, "N": {"count": 2, "shortest_Å": 2.12, "mean_Å": 2.17}, "Ti": {"count": 4, "shortest_Å": 2.43, "mean_Å": 2.5}}, "charge_e": -0.28, "volume_Å³": 15.4, "moment_μB": 0.0}, "jump_Å": 2.02, "neighbours_left_behind": 6, "other_atoms_that_moved_over_1_Å": [], "band": [[0.0, 0.0], [0.1, 0.2], [0.4, 0.94], [0.9, 1.38], [1.4, 0.71], [1.6, 0.3], [1.6, 0.3], [1.7, 0.49], [1.9, 1.02], [2.0, 0.67]], "band's_warnings": ["neb_end_point"], "other_bands'_tops_eV": ["1.38", "1.38", "1.38", "2.03 (unfinished)", "2.06 (unfinished)"], "moved_with_spin": false, "rise_in_the_cell's_pressure_from_start_to_top_GPa": 0.65}}], "run_times": ["a search for paths on the learned potential PET-MAD-S 1.6 (121 atoms): 4,190 s on 16 vCPUs (AMD EPYC).", "r²SCAN relaxations and elastic bands in our DFT code, for a guest in a void, 13 runs (121 atoms): 37 to 159 s each on one H200.", "searches for saddles and their ends with a learned potential, and not DFT, 10 runs (121 atoms): 55 to 179 s each on one shared H100.", "searches for lower electronic states, and single points in r²SCAN, PBEsol and RPBE, in our DFT code, 4 runs (120 to 121 atoms): 26 to 101 s each on one H200.", "r²SCAN relaxations and elastic bands in our DFT code, for a guest in a void, 13 runs (121 atoms): 24 to 84 s each on one H100.", "searches for lower electronic states, and single points in r²SCAN, PBEsol and RPBE, in our DFT code, 6 runs (120 to 121 atoms): 32 to 117 s each on one H100.", "a search for paths on the learned potential PET-MAD-S 1.6, 4 runs (121 atoms): 1,318 to 1,979 s each on 4 vCPUs (AMD EPYC, Intel Xeon).", "r²SCAN relaxation of an element's crystal in our DFT code (2 atoms): 12 s on 8 vCPUs (AMD EPYC).", "PBEsol relaxation of an element's crystal in our DFT code (2 atoms): 9 s on 8 vCPUs (AMD EPYC).", "RPBE relaxation of an element's crystal in our DFT code (2 atoms): 8 s on 8 vCPUs (AMD EPYC)."]}